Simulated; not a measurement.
{"formula": "Nb2CS2", "space_group": "P-3m1", "property": "electron–phonon coupling and superconductivity", "method": {"name": "Harmonic phonons and their coupling to the electrons by linear response in r²SCAN, without spin–orbit coupling, and then the isotropic Eliashberg equations, with an assumed μ* of 0.13, the conventional value (arXiv:cond-mat/9604124), which we take at the phonons' root mean square energy", "program": "dft", "known_error": "In our tests on 39 superconductors it gave 0.3 to 5.5 times the measured transition temperature, and typically 1.3 times, on 20 its λ was typically 1.5 times the value inferred from experiment, and a few metals that hardly superconduct, or don't, got transitions of up to 12 K."}, "notes": ["The mesh of phonons stands for a supercell 16 Å wide. The electrons' smearing of 0.4 eV, with which the phonons were calculated, can hide a weak charge-density wave. For the sums over the Fermi surface, the phonons and their coupling were interpolated onto a much denser mesh.", "Our own script gets the gap at 0 K, which is Δ and not 2Δ, from the isotropic transition by Mitrović's fit, the coherence length from that gap, and the penetration depth from λ and the plasma energy, as means over directions for a crystal without defects."], "structure": {"cell": {"a": 3.279, "c": 8.64}, "sites": [["Nb", "2d", "1/3", "2/3", 0.1379], ["C", "1a", 0, 0, 0], ["S", "2d", "1/3", "2/3", 0.6746]], "relaxed_in": "r²SCAN+rVV10", "starting_structure": "a measured one from the Crystallography Open Database"}, "values": {"electron_phonon_coupling_lambda": 0.88, "lambda_by_the_element_that_moves": {"Nb": 0.67, "C": 0.09, "S": 0.13}, "three_lowest_branches_share_of_lambda_percent": 69, "most_strongly_coupled_share_of_the_zone_that_gives_half_of_lambda_percent": 23, "superconducting_temperature_K": 8.6, "superconducting_temperature_at_other_mu_star_K": {"0.10": 11, "0.16": 6.7}, "superconducting_temperature_anisotropic_K": 8.6, "superconducting_temperature_by_mcmillans_formula_K": 9.4, "superconducting_temperature_by_allen_and_dynes_formula_K": 10, "superconducting_gap_meV": 1.4, "gap_spread_percent": 38, "london_penetration_depth_nm": 71, "coherence_length_nm": 46, "sommerfeld_coefficient_with_phonon_enhancement_mJ_per_K2_per_mol_of_formula_units": 6.5, "states_of_both_spins_at_fermi_level_per_eV_per_atom": 0.29, "plasma_energy_eV": 3.8, "root_mean_square_fermi_speed_1e6_m_per_s": 0.57, "coupling_weighted_logarithmic_mean_phonon_energy_meV": 17, "coupling_weighted_root_mean_square_phonon_energy_meV": 28, "lambda_times_mean_square_phonon_energy_meV2": 720, "phonon_energy_below_which_half_of_lambda_lies_meV": 16, "highest_phonon_energy_meV": 74}, "measured": ["Measured on Nb2S2C (Tm2S2C type): superconducting temperature 7.6 K.", "Measured on Nb2CS2 (MXene): superconducting temperature 6.4 K (S-terminated MXene)."], "ground_state": {"method": "r²SCAN+rVV10", "program": "dft", "energy_above_hull_meV_per_atom": 36, "magnetic_order": "none"}, "notes_on_the_results": {"notes": ["The values aren't for the structure given, but for the one to which it relaxes again in r²SCAN without dispersion forces, where its volume is 3.4% larger and its cell's proportions change by 2%.", "The anisotropic transition temperature is from equations that let the gap vary over the Fermi surface, and follow the density of states away from the Fermi level. At a quarter of that temperature, the middle 90% of the states at the Fermi level have gaps of 1.05 to 1.57 meV, a spread of 38% of their mean.", "With an eighth of the points on the mesh for the Fermi surface, λ comes out 3% higher, and the transition 0.1 K lower. The full mesh's density of states is within 3% of the converged one. There were 2 runs, in which the phonons' mesh, the k-points and the Fermi surface's mesh stood for supercells of the following widths. At 14, 29 and 87 Å, some phonons came out imaginary between the calculated wavevectors, and λ was 0.91. The run at 16, 33 and 99 Å gave this result. Since another run had very soft or imaginary phonons, the crystal may be nearly unstable, and the result is rougher than usual. At q = (0.5, 0, 0.5) in the reciprocal axes of the cell that is given, where a distortion would double the primitive cell, the phonons are merely interpolated, so an instability there could be missed. Correcting the interpolated phonons on a finer mesh of k-points moves λ by an estimated 18%, so it is rougher than usual."]}, "run_times": {"this_property": ["r²SCAN single point (5 atoms, 144 k-points): 4 s on 4 vCPUs (AMD EPYC).", "r²SCAN relaxation (5 atoms, 605 k-points, 7 steps): 11 s on 4 vCPUs (AMD EPYC).", "r²SCAN relaxation (5 atoms, 1,125 k-points, 5 steps): 7 s on 16 vCPUs (AMD EPYC).", "r²SCAN DFPT electron–phonon coupling with its ground state, Boltzmann resistivity and Eliashberg equations (5 atoms, 288 k-points, 36-point q-mesh, 7,776-point fine k- and q-mesh): 36 min on 16 vCPUs (AMD EPYC).", "r²SCAN DFPT electron–phonon coupling with its ground state, Boltzmann resistivity and Eliashberg equations (5 atoms, 400 k-points, 50-point q-mesh, 10,800-point fine k- and q-mesh): 4.0 min on 60 vCPUs (Intel Xeon).", "Together these used 14 vCPU-hours."]}}